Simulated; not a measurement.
{"formula": "RuSe2", "space_group": "Pnnm", "property": "effective masses", "method": {"name": "r²SCAN without spin–orbit coupling or phonons, as the bare bands' conductivity masses, averaged over each edge's carriers at 300 K", "program": "The DFT code and BoltzTraP2 26.3.1", "known_error": "We have no test on the edges of a gap that may lie between d levels, whose masses depend strongly on the functional."}, "notes": ["A carrier's mass is the harmonic mean over directions.", "The distance to the next band is the least at one k-point, among the states within 0.1 eV of the edge.", "Coordinates of k are in the reciprocal axes of the conventional cell."], "caution": "Some of these results are doubtful; see the notes after them.", "structure": {"cell": {"a": 4.901, "b": 5.984, "c": 3.762}, "sites": [["Ru", "2a", 0, 0, 0], ["Se", "4g", 0.2091, 0.374, 0]], "relaxed_in": "r²SCAN", "starting_structure": "a calculated one from the Alexandria database"}, "values": {"electron_mass_mₑ": 0.6, "electron_masses_by_direction_mₑ": {"along a": 0.45, "along c": 0.46, "along b": 1.6}, "electron_density_of_states_mass_mₑ": 1.0, "effective_density_of_conduction_states_at_300_K_per_cm3": 2.7e+19, "conduction_bottom_at": "near k = (0, 0.17, 0)", "distance_to_the_next_conduction_band_eV": 0.47, "hole_mass_mₑ": 0.79, "hole_masses_by_direction_mₑ": {"along a": 0.41, "along b": 1.1, "along c": 2.1}, "hole_density_of_states_mass_mₑ": 1.8, "effective_density_of_valence_states_at_300_K_per_cm3": 5.8e+19, "valence_top_at": "near k = (0.42, 0, 0)", "distance_to_the_next_valence_band_eV": 0.12}, "ground_state": {"method": "r²SCAN", "program": "dft", "energy_above_hull_meV_per_atom": 13, "magnetic_order": "none"}, "notes_on_the_results": {"notes": ["The gap of these bands, 0.82 eV, is well under HSE06's with spin–orbit coupling, 1.37, but HSE06 can overstate the gaps of such compounds, so either may be the nearer.", "The remaining notes are on the crystal's structure and ground state.", "The crystal lies 13 meV per atom above another structure of this formula, a measured one (COD 9014395) in space group Pa-3.", "At its size, the gap in r²SCAN is typically 20 to 40% too narrow, by our tests, and can be under half the real one."]}, "run_times": {"this_property": ["r²SCAN single point with band energies, 7 runs (6 atoms, 200 k-points): from 6 s (bands at 1 k-point) to 15 s (bands at 320 k-points) on 4 vCPUs (AMD EPYC), summing to 82 s.", "BoltzTraP2, band interpolation and Boltzmann transport (6 atoms, 4 bands, 625 irreducible k-points): 36 s on 4 vCPUs (Intel Xeon).", "Together these used 7.9 vCPU-minutes."]}}